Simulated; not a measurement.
{"formula": "C7H4FO5PZn2", "space_group": "P2_1/c", "property": "relaxed structure and formation energy", "method": {"name": "r²SCAN+rVV10", "program": "dft", "known_error": "On molecular and organic crystals with hydrogen in our tests, none with a Hubbard U, it put 14 formation energies 0.1 eV per atom below their measured enthalpies, and made volumes 5% too small, on average. Its competing phases and elements may have used any of our builds. Put on one zero, their energies agreed within 0.13 meV per atom in nine of ten, but about one magnetic run in fifty ended in another state."}, "notes": ["The hull is built from a list of measured and predicted phases of these elements, in the same method. Most of those were relaxed by a learned potential and then loosely by DFT, which in a few left the potential's cell as it was.", "The formation energy leaves out zero-point energy, which matters with so much hydrogen.", "An organic compound can lie far above the hull and still keep, since its bonds change only over high barriers.", "The groups are judged by their atoms' distances, and leave out bonds to metals.", "A label such as Zn1 counts that element's sites, in the structure's order.", "Our list of phases has no other structure of this formula, so none was compared.", "The gap in r²SCAN+rVV10 is typically 20 to 30% too narrow, by our tests."], "values": {"formation_energy_eV_per_atom": -0.937, "energy_above_hull_meV_per_atom": 172, "cohesive_energy_eV_per_atom": 5.2, "band_gap_eV": 3.91, "gap_is_direct": true, "least_direct_gap_eV": 3.91, "density_g_per_cm3": 2.59, "volume_Å3_per_atom": 11.18, "magnetic_order": "none", "covalent_groups_of_non_metals_per_formula_unit": {"C7H4O5P": 1}, "dimensions_of_bonding": 3, "is_polar": false, "nearest_neighbours_Å": {"H–C": 1.08, "C–O": 1.26, "C–C": 1.39, "P–O": 1.51, "Zn–O": 1.92, "Zn–F": 2.0}, "neighbours": {"Zn1": "4 O at 1.92 to 2.06 Å and 1 F at 2.09 Å [ZnO₄F trigonal bipyramid]", "Zn2": "3 O (1 at 1.95, 1 at 2.01 and 1 at 2.02 Å) and 2 F at 2.00 and 2.07 Å [ZnO₃F₂ square pyramid]", "H1, H2, H3 and H4": "1 C at 1.08 to 1.09 Å", "C1, C3, C6 and C7": "1 H at 1.08 to 1.09 Å and 2 C at 1.39 to 1.40 Å (C–C–C 120°)", "C2": "2 O at 1.26 and 1.27 Å (125° apart) and 1 C at 1.49 Å", "C4": "3 C (1 at 1.39, 1 at 1.40 and 1 at 1.49 Å)", "C5": "2 C at 1.40 Å (120° apart) and 1 P at 1.79 Å", "P": "3 O (1 at 1.51, 1 at 1.54 and 1 at 1.55 Å) and 1 C at 1.79 Å", "O1 and O3": "1 C at 1.26 to 1.27 Å and 1 Zn at 1.95 to 1.96 Å (C–O–Zn 122 to 124°)", "O2 and O5": "1 P at 1.54 to 1.55 Å and 2 Zn at 2.01 to 2.06 Å", "O4": "1 P at 1.51 Å and 1 Zn at 1.92 Å (P–O–Zn 125°)", "F": "3 Zn (1 at 2.00, 1 at 2.07 and 1 at 2.09 Å)"}, "shortest_distances_of_other_pairs_Å": {"Zn–Zn": 3.07}, "lowest_mixture_of_other_formulas": [{"formula": "Zn2(PO4)F", "space_group": "C2/c", "share_of_atoms": 0.333, "formation_energy_eV_per_atom": -2.287, "structure_is_by_analogy": true}, {"formula": "C", "share_of_atoms": 0.325}, {"formula": "Zn3(PO4)2·8H2O", "space_group": "C2/m", "share_of_atoms": 0.154, "formation_energy_eV_per_atom": -1.472, "structure_is_by_analogy": true}, {"formula": "CH4", "space_group": "I-43m", "share_of_atoms": 0.125, "formation_energy_eV_per_atom": -0.258, "structure_is_from": "the Materials Project"}, {"formula": "ZnF2·4H2O", "space_group": "Pca2_1", "share_of_atoms": 0.062, "formation_energy_eV_per_atom": -1.391, "structure_is_from": "the Materials Project"}], "energy_above_that_mixture_meV_per_atom": 172}, "structure": {"cell": {"a": 5.722, "b": 19.271, "c": 8.257, "beta": 100.92}, "sites": [["Zn", "4e", 0.1539, 0.0051, 0.3616], ["Zn", "4e", 0.2447, 0.0281, 0.9607], ["H", "4e", 0.0731, 0.1405, 0.4247], ["H", "4e", 0.1971, 0.2374, 0.9157], ["H", "4e", 0.3736, 0.1949, 0.1639], ["H", "4e", 0.499, 0.6815, 0.8402], ["C", "4e", 0.0168, 0.2473, 0.3622], ["C", "4e", 0.0674, 0.6287, 0.7121], ["C", "4e", 0.0538, 0.6786, 0.1342], ["C", "4e", 0.1437, 0.7024, 0.7114], ["C", "4e", 0.2853, 0.6594, 0.2062], ["C", "4e", 0.3761, 0.7213, 0.7838], ["C", "4e", 0.4457, 0.7098, 0.2815], ["P", "4e", 0.3838, 0.5715, 0.1947], ["O", "4e", 0.1496, 0.1145, 0.8444], ["O", "4e", 0.173, 0.5293, 0.0997], ["O", "4e", 0.2242, 0.5844, 0.7699], ["O", "4e", 0.4069, 0.0721, 0.3929], ["O", "4e", 0.4539, 0.5406, 0.371], ["F", "4e", 0.0275, 0.0411, 0.1222]], "relaxed_in": "r²SCAN+rVV10", "before_relaxation": {"source": "a measured one from the Crystallography Open Database", "space_group": "P2_1/c", "cell": {"a": 5.801, "b": 19.139, "c": 8.562, "beta": 102.09}, "sites": [["Zn", "4e", 0.1482, 0.0037, 0.3625], ["Zn", "4e", 0.2413, 0.0279, 0.9684], ["H", "4e", 0.0438, 0.1418, 0.4308], ["H", "4e", 0.1649, 0.2461, 0.9209], ["H", "4e", 0.4242, 0.192, 0.1535], ["H", "4e", 0.4598, 0.6935, 0.8475], ["C", "4e", 0.0134, 0.2419, 0.3679], ["C", "4e", 0.0564, 0.6327, 0.7132], ["C", "4e", 0.0578, 0.6747, 0.127], ["C", "4e", 0.1313, 0.7069, 0.7132], ["C", "4e", 0.2835, 0.6541, 0.2081], ["C", "4e", 0.3565, 0.7267, 0.7927], ["C", "4e", 0.4264, 0.7045, 0.2903], ["P", "4e", 0.3863, 0.5663, 0.1957], ["O", "4e", 0.1511, 0.1182, 0.8649], ["O", "4e", 0.1794, 0.5239, 0.101], ["O", "4e", 0.1994, 0.5901, 0.7879], ["O", "4e", 0.408, 0.0685, 0.3857], ["O", "4e", 0.4543, 0.5361, 0.3672], ["F", "4e", 0.0291, 0.0379, 0.1281]]}}, "measured": ["Measured at 291 K: a = 5.801 Å, b = 19.139 Å, c = 8.562 Å and β = 102.09° (Li et al., CrystEngComm, 2009; COD 7200941). The relaxed volume is 3.8% smaller. In the measured cell, the relaxed fractional coordinates put every atom but H within 0.26 Å of its measured place, and every H within 0.34 Å. A measured place of H is often rough, above all where it was found with X-rays, which hardly see H and put it too near the atom that it is bonded to."], "notes_on_the_results": {"notes": ["DFT reaches this structure both by itself and after a learned potential has taken the relaxation's first steps. No distortion of lower symmetry was looked for, except any that an order of spins or orbitals brings, so the crystal may be unstable against one.", "Through its 4 O and 1 F, Zn1 shares an edge with 1 Zn, and corners with 2 Zn (Zn–F–Zn 102 to 116°) and 3 P. Through its 3 O and 2 F, Zn2 shares edges with 2 Zn, and corners with 2 Zn (Zn–F–Zn 102 to 116°) and 2 P. Through its 3 O, P shares corners with 5 Zn. That count leaves out C.", "The formation energy is relative to hcp Zn, H₂ molecules, graphite, black P (measured enthalpies usually start from red P or else from white P, which lies higher), O₂ molecules and F₂ molecules.", "No moments survive from a start with parallel spins.", "The band gap is direct, at the zone-boundary point k = (0.5, 0, 0). Here k is in the reciprocal axes of the conventional cell."]}, "run_times": {"relaxation_and_ground_state": ["The learned potential PET-MAD, first guess at the structure, which DFT may not use (80 atoms): 21 s on 4 vCPUs (Intel Xeon).", "r²SCAN+rVV10 single point, 3 runs (80 atoms): from 19 s (10 k-points, spin-polarised) to 31 s (56 k-points) on 16 vCPUs (AMD EPYC), summing to 70 s.", "r²SCAN+rVV10 relaxation, 2 runs (80 atoms, 10 k-points, 9 steps): 31 to 32 s each on 16 vCPUs (AMD EPYC).", "r²SCAN+rVV10 single point with band energies, 2 runs (80 atoms, 12 k-points): 15 s (bands at 5 k-points) and 23 s (bands at 42 k-points) on 16 vCPUs (AMD EPYC).", "Together these used 47 vCPU-minutes."]}}